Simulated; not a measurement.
{"formula": "Sc8GeAs3Se4", "space_group": "R-3m", "property": "orbital make-up of the electronic states", "method": {"name": "r²SCAN, with Löwdin's projections of the states", "program": "our DFT code", "known_error": "In our tests on 61 crystals, our DFT code and VASP agreed within 0.05 eV on a centre and 1 point on a share nine times in ten, but another choice of orbitals often changes a share by 10 to 60% of itself, and typically moves a centre by 0.1 eV, or by 0.3 for an early metal's d and 0.7 for a metal's p."}, "notes": ["Our DFT code projects the states on free atoms' orbitals, made orthogonal by Löwdin's method, and our own script averages over energy, so counts and shares are approximate.", "A shell's centre is the mean energy of the middle 80% of its filled states, over all its element's atoms, and its marks are the means around their 10% and 90% points. Its count includes its share of the bonds, so a formally empty shell has one too.", "Energies are from the Fermi level, and states are counted down to −17 eV. A shell may have gaps between its marks, so its centre is a mean and needn't be a level. Weight in a distant band can pull a mark far out, and the centre too.", "Densities of states are of both spins, and are converged to about 5%, except beside narrow peaks and in dips. Those at the Fermi level are averaged over about 0.1 eV, so beside a steep edge they take in its tail.", "The rest of the states lies in shells that aren't named, such as most elements' outer s, or in no orbital, as between the atoms. Most metals' empty p shells aren't projected on, so their neighbours' counts and shares take in part of that weight.", "The d shell of Sc is wide enough to take in part of the neighbours' states, so its weight in the filled states and at the Fermi level can be too high.", "These states are calculated without spin–orbit coupling, which would split Se 4p."], "structure": {"cell": {"a": 7.736, "c": 19.063}, "sites": [["Sc", "6c", 0, 0, 0.2548], ["Sc", "18h", 0.1653, 0.8347, 0.0786], ["Ge", "3a", 0, 0, 0], ["As", "9e", 0.5, 0, 0], ["Se", "3b", 0, 0, 0.5], ["Se", "9d", 0.5, 0, 0.5]], "relaxed_in": "r²SCAN", "starting_structure": "a calculated one from the Alexandria database"}, "values": {"filled_shells": {"Sc 3d": {"electrons_per_atom": 1.8, "centre_eV": -3.17, "lower_mark_eV": null, "upper_mark_eV": -0.5}, "Ge 4s": {"electrons_per_atom": 1.4, "centre_eV": -8.9, "lower_mark_eV": -9.0, "upper_mark_eV": -7.3}, "Ge 4p": {"electrons_per_atom": 3.4, "centre_eV": -2.28, "lower_mark_eV": -4.7, "upper_mark_eV": -1.5}, "As 4s": {"electrons_per_atom": 1.6, "centre_eV": -11.61, "lower_mark_eV": -12.0, "upper_mark_eV": -10.7}, "As 4p": {"electrons_per_atom": 4.1, "centre_eV": -3.44, "lower_mark_eV": -5.2, "upper_mark_eV": -2.3}, "Se 4p": {"electrons_per_atom": 4.8, "centre_eV": -4.8, "lower_mark_eV": -6.0, "upper_mark_eV": -3.3}}, "states_at_the_fermi_level_per_eV_per_atom": 0.37, "mean_states_per_eV_per_atom_in_ranges_from_the_fermi_level": {"−1.5 to 0 eV": 0.16, "−0.3 to 0 eV": 0.29, "0 to 0.3 eV": 0.43, "0 to 1.5 eV": 0.84}, "shares_at_the_fermi_level_percent": {"Sc 3d": 86, "Se 4p": 4, "As 4p": 3, "Ge 4p": 1, "the rest": 5}, "states_at_the_fermi_level_per_eV_per_atom_of_its_element": {"Sc 3d": 0.63, "Ge 4s": 0.002, "Ge 4p": 0.085, "As 4s": 0.003, "As 4p": 0.063, "Se 4p": 0.065}}, "ground_state": {"method": "r²SCAN", "program": "our DFT code", "energy_above_hull_meV_per_atom": 1, "magnetic_order": "none"}, "notes_on_the_results": {"notes": ["Part of Sc 3d lies far down, among the s bands, which pull its lower mark down to −8.0 eV, so that isn't given as a value.", "Within 1.5 eV of the Fermi level the density of states, per eV and atom and averaged over about 0.1 eV, is highest (1.71) at the upper end of that range. Within 1.5 eV of the Fermi level it is lowest (0.060) at −1.05 eV."]}, "run_times": {"this_property": ["Our DFT code, r²SCAN single point with density of states (16 atoms, 6×6×6 k-mesh, 11×11×11 k-mesh for the density of states): 50 s on 16 vCPUs (AMD EPYC)."]}}